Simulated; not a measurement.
{"property": "charge levels of a point defect", "host": "rhombohedral LaAlO₃", "formula": "LaAlO3", "space_group": "R-3c", "defect": "a vacancy of Al", "symbol": "v_Al", "method": "The defects' values and the gaps are calculated by DFT, and not measured. The main ones are the hybrid HSE06's, with PBE0's and r²SCAN's beside them where those were obtained. The program is the DFT code, a plane-wave PAW code, at 420 eV, with one mean-value k-point in each supercell. In every functional the cell is held at r²SCAN's lattice, and the host's sites and the distances between them are r²SCAN's. At each charge r²SCAN relaxed many starts in the small cell (sites, bonds made or broken, spins and random moves), and the best of those in the main cell. HSE06 then relaxed the best few at the charges that might be stable, with further starts where a carrier might settle on one atom. PBE0, whose gap is wider, relaxed HSE06's lowest states again. Charged cells have Kumagai and Oba's correction (Phys. Rev. B 89, 195205), by our own code, with the static permittivity. Band edges are the perfect crystal's in the same functional, a hybrid's from a coarse mesh plus r²SCAN's change to a fine one, and they aren't shifted to the measured gap. A hybrid's band edges have the atoms where its own relaxed perfect supercell has them. As a check of the size, r²SCAN's lowest structures were relaxed again in the large cell. There is no spin–orbit coupling, dispersion term or vibrational energy. Each run's spin is collinear and fixed. Open shells with no net spin were tried only on dangling bonds in a covalent crystal, or where some moments had turned over by themselves. Holes on separate anions were mostly tried only with parallel spins, so their net spin is undecided.", "known_error": "Against 60 measured levels of pairs, most of them in Si and none a deep one in an oxide, this method's HSE06 missed by 0.09 eV on average and by at most 0.42, so close levels or spins may be in the wrong order, and 14 of the 60 came out metastable or at or beyond a band's edge. Against 18 measured binding energies HSE06 missed by 0.21 eV on average and by at most 0.74, nearly always binding too strongly. Other functionals' values weren't checked against measurements. Levels in wide-gap oxides and nitrides are probably less sure, since they move with the share of exact exchange. The large cell moved about 95% of r²SCAN's levels and bindings by 0.09 eV or less, though it tends to move a layered host's further. Searching 61 defects again, with three times the random moves, found a lower state in HSE06 for 5 of them, by 0.2 to 0.5 eV, and at 7 of 183 stable charges.", "definitions": "Each charge has the lowest sites, shape and spin that were found for it, so a level may join states on unlike sites. Levels are thermodynamic. Stable charges, structures and unlabelled values are HSE06's. A level at or just beyond an edge is of a localised state, and may lie inside the real gap, above all where HSE06's is too narrow. Another functional's values are for the same charges, from its own valence band, and may lie outside its own gap. They're left out where no such state was obtained in it, or its lowest isn't counted. A state isn't counted if a carrier has over 30% of its weight spread on the far half of the atoms, so shallow, hydrogen-like levels are missing, and such a donor or acceptor shows as charged across the gap. Nor is one in which the host breaks down at an extreme charge, by joining its anions with more holes than the parts bring or by further atoms leaving their sites, though most that have a milder charge's shape do count, as do most pairs with v_O at +2. Such states weren't searched in full. A state's energy is its cell's less the perfect cell's, with its electrons exchanged at the valence band's top and no reservoir for its atoms. Its nearest atoms are in Å from its middle. An atom's moment is the spin in its share of the cell, which can be a neighbour's dangling bond's. A small v is a vacancy.", "notes_with_values_in_HSE06_unless_they_name_another_method": ["Some of these results are doubtful; see the notes after them."], "band_gap_eV": {"HSE06": 5.46, "PBE0": 6.2, "r2SCAN": 4.4}, "stable_charges_in_HSE06": [2, 1, 0, -3], "charge_transition_levels": [{"transition": "(+2/+1)", "above_valence_band_eV": {"HSE06": 0.59, "PBE0": 0.97}, "below_conduction_band_in_HSE06_eV": 4.87}, {"transition": "(+1/0)", "above_valence_band_eV": {"HSE06": 0.71, "PBE0": 1.09}, "below_conduction_band_in_HSE06_eV": 4.75}, {"transition": "(0/-3)", "above_valence_band_eV": {"HSE06": 1.1, "PBE0": 1.48, "r2SCAN": 0.31, "r2SCAN_in_the_large_cell": 0.3}, "below_conduction_band_in_HSE06_eV": 4.36}], "levels_of_metastable_charges_between": [{"transition": "(0/-1)", "above_valence_band_eV": {"HSE06": 1.16, "PBE0": 1.55, "r2SCAN": 0.36, "r2SCAN_in_the_large_cell": 0.37}, "below_conduction_band_in_HSE06_eV": 4.3}, {"transition": "(-1/-2)", "above_valence_band_eV": {"HSE06": 1.27, "PBE0": 1.65, "r2SCAN": 0.23, "r2SCAN_in_the_large_cell": 0.21}, "below_conduction_band_in_HSE06_eV": 4.2}, {"transition": "(-2/-3)", "above_valence_band_eV": {"HSE06": 0.87, "PBE0": 1.25, "r2SCAN": 0.35, "r2SCAN_in_the_large_cell": 0.32}, "below_conduction_band_in_HSE06_eV": 4.59}], "states": [{"method": "HSE06", "charge": 2, "stable_for_fermi_levels_eV": [0.0, 0.59], "net_spin_μB": 3, "structure": "A 6-fold site of Al is empty. Of the host's other atoms, these have drawn together: O–O from 2.70 to 1.31 Å. Of the host's other atoms, these have drawn apart: Al–O from 1.90 to 2.83 Å and Al–O from 1.90 to 2.48 Å. Its largest moments, in μB, are 0.68 on O, 0.67 on O, 0.46 on O, 0.46 on O, 0.29 on O and 0.27 on O.", "energy_eV": {"HSE06": 549.355}, "of_which_Kumagai_Oba_correction_eV": 0.054, "nearest_atoms": ["O -0.40 0.70 -1.15", "O 0.89 0.52 -1.10", "O 1.33 -1.01 1.09", "O 0.18 1.68 1.20", "O -1.80 -0.56 0.95", "O -0.38 -1.94 -0.99", "La 0.02 0.07 3.11", "La 2.58 1.53 1.13", "La 2.67 -1.61 -1.03", "La 0.05 -3.09 1.11", "La 0.00 3.21 -1.02", "La -2.70 1.66 1.16", "La -2.76 -1.61 -1.13", "La -0.01 -0.05 -3.50", "O -4.06 -0.92 1.08", "O -1.26 -4.01 -1.14"], "next_state_found": {"method": "HSE06", "higher_by_eV": {"HSE06": 0.01}, "net_spin_μB": 1, "structure": "A 6-fold site of Al is empty. Of the host's other atoms, these have drawn together: O–O from 2.70 to 1.31 Å. Of the host's other atoms, these have drawn apart: Al–O from 1.90 to 2.82 Å and Al–O from 1.90 to 2.49 Å. Its largest moments, in μB, are -0.66 on O, 0.66 on O, 0.46 on O, 0.46 on O, 0.29 on O and -0.28 on O. With opposed moments it may be a broken-symmetry stand-in, in which case the true spin state and the gaps to other spins may differ."}}, {"method": "HSE06", "charge": 1, "stable_for_fermi_levels_eV": [0.59, 0.71], "net_spin_μB": 2, "structure": "A 6-fold site of Al is empty. Of the host's other atoms, these have drawn together: O–O from 2.70 to 1.30 Å. Of the host's other atoms, these have drawn apart: Al–O from 1.90 to 2.49 Å and Al–O from 1.90 to 2.69 Å. Its largest moments, in μB, are 0.66 on O, 0.48 on O, 0.45 on O and 0.29 on O.", "energy_eV": {"HSE06": 549.946}, "of_which_Kumagai_Oba_correction_eV": -0.035, "nearest_atoms": ["O 0.54 0.73 -1.13", "O -0.77 0.65 -1.20", "O 1.50 -0.55 1.21", "O -1.48 -0.65 1.20", "O 0.04 -1.86 -0.99", "O -0.27 2.00 0.93", "La -0.02 -0.03 3.10", "La -2.53 -1.57 -1.06", "La -0.01 -2.99 1.05", "La 2.54 -1.58 -1.07", "La -2.70 1.50 1.14", "La 2.74 1.52 1.14", "La 0.00 3.26 -1.13", "La 0.00 -0.12 -3.47", "O -1.31 4.00 1.18"], "next_state_found": {"method": "HSE06", "higher_by_eV": {"HSE06": 0.09}, "net_spin_μB": 2, "structure": "A 6-fold site of Al is empty. Of the host's other atoms, these have drawn together: O–O from 2.70 to 1.30 Å. Of the host's other atoms, these have drawn apart: Al–O from 1.90 to 2.70 Å and Al–O from 1.90 to 2.48 Å. Its largest moments, in μB, are 0.65 on O, 0.47 on O, 0.44 on O and 0.29 on O."}}, {"method": "HSE06", "charge": 0, "stable_for_fermi_levels_eV": [0.71, 1.1], "net_spin_μB": 1, "structure": "A 6-fold site of Al is empty. Of the host's other atoms, these have drawn together: O–O from 2.68 to 1.30 Å. Of the host's other atoms, these have drawn apart: Al–O from 1.90 to 2.56 Å and Al–O from 1.90 to 2.58 Å. Its largest moments, in μB, are 0.46 on O and 0.45 on O.", "energy_eV": {"HSE06": 550.657}, "of_which_Kumagai_Oba_correction_eV": 0, "nearest_atoms": ["O 1.35 -0.50 0.47", "O 1.37 0.25 -0.60", "O -1.33 0.98 -1.14", "O -1.36 -0.74 1.29", "O 0.22 1.73 1.20", "O -0.27 -1.74 -1.20", "La -2.45 1.43 1.01", "La -0.05 -0.10 -3.16", "La -2.59 -1.51 -1.06", "La -0.04 -3.03 0.96", "La -0.06 0.04 3.22", "La -0.06 3.05 -1.03", "La 2.65 1.66 1.18", "La 2.78 -1.74 -1.22"], "next_state_found": {"method": "HSE06", "higher_by_eV": {"HSE06": 0.3}, "net_spin_μB": 1, "structure": "One O lies between the sites, with 1 O at 1.45 Å and 2 La at 2.33 to 2.40 Å. A 6-fold site of Al is empty, 1.55 Å from the O. A 6-fold site of O is empty, 1.04 Å from the O. The two empty sites are 1.90 Å apart. Its largest moments, in μB, are 0.67 on O and 0.26 on O."}}, {"method": "HSE06", "charge": -1, "stable_for_fermi_levels_eV": null, "net_spin_μB": 0, "structure": "One O lies between the sites, with 1 O at 1.45 Å and 2 La at 2.30 to 2.38 Å. A 6-fold site of Al is empty, 1.59 Å from the O. A 6-fold site of O is empty, 1.01 Å from the O. The two empty sites are 1.90 Å apart.", "energy_eV": {"HSE06": 551.821}, "of_which_Kumagai_Oba_correction_eV": 0.148}, {"method": "HSE06", "charge": -2, "stable_for_fermi_levels_eV": null, "net_spin_μB": 1, "structure": "A 6-fold site of Al is empty. Its largest moments, in μB, are 0.64 on O and 0.28 on O.", "energy_eV": {"HSE06": 553.089}, "of_which_Kumagai_Oba_correction_eV": 0.449}, {"method": "HSE06", "charge": -3, "stable_for_fermi_levels_eV": [1.1, 5.46], "net_spin_μB": 0, "structure": "A 6-fold site of Al is empty.", "energy_eV": {"HSE06": 553.96}, "of_which_Kumagai_Oba_correction_eV": 0.844, "nearest_atoms": ["O 0.18 -1.68 -1.17", "O 1.36 1.00 -1.17", "O -0.18 1.68 1.17", "O 1.55 -0.68 1.17", "O -1.37 -1.00 1.17", "O -1.55 0.68 -1.17", "La 0.00 0.00 3.05", "La 0.00 0.00 -3.05", "La -2.56 -1.47 -1.02", "La 2.55 -1.48 -1.02", "La 2.56 1.47 1.02", "La -2.55 1.48 1.02", "La -0.01 -2.95 1.02", "La 0.01 2.95 -1.02"]}], "search": {"charges_tried": [-5, -4, -3, -2, -1, 0, 1, 2], "r2SCAN_relaxations_in_the_small_cell": 400, "r2SCAN_relaxations_in_the_main_cell": 40, "HSE06_relaxations": 53}, "host_crystal": {"lattice": "relaxed in r²SCAN", "primitive_cell_Å": ["-2.6840 1.5496 4.3700", "-2.6840 -1.5496 -4.3700", "0.0000 -3.0992 4.3700"], "atoms_Å": ["La -2.6840 -1.5496 -1.0925", "La -2.6840 -1.5496 5.4625", "Al 0.0000 0.0000 0.0000", "Al -2.6840 -1.5496 2.1850", "O -2.8458 0.0000 3.2775", "O -2.5221 -3.0992 1.0925", "O -3.9450 -2.4646 3.2775", "O -1.4229 -0.6346 1.0925", "O -1.2610 -2.1842 3.2775", "O -4.1069 -0.9150 1.0925"], "static_permittivity_in_r2SCAN_xx_yy_zz": [25.7, 25.7, 28.8], "supercells": {"small": {"atoms": 80, "nearest_image_Å": 10.7}, "main": {"atoms": 160, "nearest_image_Å": 13.1, "matrix": [[-1, 1, -1], [-1, 1, 3], [3, 1, -1]], "k_point": [0.23, -0.23, -0.25]}, "large": {"atoms": 330, "nearest_image_Å": 16.1}}}, "notes_on_the_results": {"notes_with_values_in_HSE06_unless_they_name_another_method": ["v_Al(+2) has another spin within 0.1 eV, so its spin is undecided.", "v_Al(+2) has more bonds between the host's anions than at -3, so its further holes may be held by the rearranged host as much as by the defect.", "v_Al(+1) has more bonds between the host's anions than at -3, so its further holes may be held by the rearranged host as much as by the defect.", "v_Al(+1) has a state in which atoms of the host have joined or left their sites to take the further holes, which isn't counted. It would lie under the less positive charges for a Fermi level below 1.16 eV. The state that is given lies 0.64 eV above it.", "v_Al(+2) has a state in which atoms of the host have joined or left their sites to take the further holes, which isn't counted. It would lie under the less positive charges for a Fermi level below 0.99 eV. The state that is given lies 0.68 eV above it.", "The search of v_Al(+2) was cut short, or few of its relaxations ended as this defect, so a lower state may be missing."]}, "run_times": ["search of many r²SCAN relaxations, four at a time, in the small cell, 8 runs (79 atoms): 254 to 2,008 s each on 16 vCPUs (AMD EPYC).", "r²SCAN relaxation, in the main cell, 41 runs: 46 to 1,100 s each on 8 vCPUs (AMD EPYC, Intel Xeon).", "HSE06 band edges, in the primitive cell (10 atoms): 12 s on 32 vCPUs (AMD EPYC).", "r²SCAN band edges, in the primitive cell, 2 runs (10 atoms): 6 to 11 s each on 32 vCPUs (AMD EPYC).", "HSE06 relaxation, in the main cell, 54 runs: 6 to 38 s each on one H100.", "HSE06 relaxation, in the main cell, which ended unfinished: 37 s on one H100.", "r²SCAN relaxation, in the large cell, 7 runs: 5 to 15 s each on one H100.", "PBE0 relaxation, in the main cell, 7 runs: 6 to 11 s each on one H100.", "PBE0 band edges, in the primitive cell (10 atoms): 12 s on 32 vCPUs (AMD EPYC).", "HSE06 band edges, in the primitive cell (10 atoms): 35 s on 16 vCPUs (Intel Xeon).", "PBE0 band edges, in the primitive cell (10 atoms): 26 s on 16 vCPUs (Intel Xeon)."]}